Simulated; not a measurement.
{"formula": "Pb2VO2(SeO3)2Cl", "space_group": "P2_1", "property": "Bader charges", "method": {"name": "r²SCAN, with Bader's analysis of the density", "program": "our DFT code", "known_error": "In our tests on over 100 crystals, our DFT code's and VASP's mean charges of an element differed by 0.01 e in the median, and by about 0.3 e at most, in perchlorates, where our DFT code's match a calculation with all the electrons."}, "notes": ["Sites are numbered by element in the order of the structure's list, and are given only where an element's atoms differ by 0.05 e or more.", "A Bader charge is not an oxidation state: in a salt it's usually smaller, and in an alloy it also counts how the atoms share the space.", "Our own script averages the atoms' charges, and gives any maximum of the density on a bond between two like atoms of a non-metal or metalloid to those atoms.", "The values leave out spin–orbit coupling.", "The remaining notes are on the crystal's structure and ground state.", "The gap in r²SCAN is typically 20 to 30% too narrow, by our tests."], "values": {"mean_charges_e": {"Pb": 1.49, "V": 2.33, "Se": 2.05, "Cl": -0.7, "O": -1.09}, "charges_of_unlike_sites_e": {"O1": -1.15, "O2": -1.13, "O3": -1.1, "O4": -1.14, "O5": -0.86, "O6": -1.16, "O7": -1.16, "O8": -1.01}, "mean_basin_volumes_Å3": {"Pb": 22.4, "V": 6.5, "Se": 14.9, "Cl": 30.0, "O": 13.9}}, "structure": {"cell": {"a": 8.404, "b": 5.297, "c": 10.774, "beta": 112.11}, "sites": [["Pb", "2a", 0.1771, 0, 0.1862], ["Pb", "2a", 0.2982, 0.4585, 0.5028], ["V", "2a", 0.3517, 0.4724, 0.94], ["Se", "2a", 0.1265, 0.963, 0.8052], ["Se", "2a", 0.4897, 0.4534, 0.2737], ["Cl", "2a", 0.1212, 0.9408, 0.4424], ["O", "2a", 0.0864, 0.4136, 0.2555], ["O", "2a", 0.1352, 0.2333, 0.8939], ["O", "2a", 0.1843, 0.7366, 0.934], ["O", "2a", 0.3268, 0.3848, 0.127], ["O", "2a", 0.3341, 0.5108, 0.7862], ["O", "2a", 0.4188, 0.709, 0.334], ["O", "2a", 0.4409, 0.2278, 0.3698], ["O", "2a", 0.4734, 0.1547, 0.969]], "relaxed_in": "r²SCAN", "starting_structure": "a measured one from the Crystallography Open Database"}, "ground_state": {"method": "r²SCAN", "program": "our DFT code", "energy_above_hull_meV_per_atom": 0, "magnetic_order": "none"}, "run_times": {"this_property": ["Our DFT code, r²SCAN single point with Bader charges (28 atoms, 96 k-points): 33 s on 16 vCPUs (AMD EPYC)."]}}